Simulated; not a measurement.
{"formula": "La12Co5Rh", "space_group": "C2/m", "property": "orbital make-up of the electronic states", "method": {"name": "r²SCAN+rVV10, with Löwdin's projections of the states", "program": "our DFT code", "known_error": "In our tests on 61 crystals, our DFT code and VASP agreed within 0.05 eV on a centre and 1 point on a share nine times in ten, but another choice of orbitals often changes a share by 10 to 60% of itself, and typically moves a centre by 0.1 eV, or by 0.3 for an early metal's d and 0.7 for a metal's p."}, "notes": ["Our DFT code projects the states on free atoms' orbitals, made orthogonal by Löwdin's method, and our own script averages over energy, so counts and shares are approximate.", "A shell's centre is the mean energy of the middle 80% of its filled states, over all its element's atoms, and its marks are the means around their 10% and 90% points. Its count includes its share of the bonds, so a formally empty shell has one too.", "Energies are from the Fermi level, and states are counted down to −12 eV, or −17 for La 5d. A shell may have gaps between its marks, so its centre is a mean and needn't be a level. Weight in a distant band can pull a mark far out, and the centre too.", "Densities of states are of both spins, and are converged to about 5%, except beside narrow peaks and in dips. Those at the Fermi level are averaged over about 0.1 eV, so beside a steep edge they take in its tail.", "The rest of the states lies in shells that aren't named, such as most elements' outer s, or in no orbital, as between the atoms. Most metals' empty p shells aren't projected on, so their neighbours' counts and shares take in part of that weight.", "The d shell of La is wide enough to take in part of the neighbours' states, so its weight in the filled states and at the Fermi level can be too high.", "The f shell of La is empty in the free atom, so its count is mixed in from other states, and its weight in the filled states and at the Fermi level depends much on the projection.", "The remaining notes are on the crystal's structure and ground state.", "r²SCAN puts the magnetic metals Cr, Fe and Co too low in energy beside many of their compounds, so one that has been made can seem unstable, most of all where that element is among its competing phases."], "caution": "The crystal's structure or ground state is in some doubt; see the notes after the results.", "structure": {"cell": {"a": 7.079, "b": 12.258, "c": 12.724, "beta": 100.26}, "sites": [["La", "4i", 0.119, 0, 0.3819], ["La", "4i", 0.3006, 0, 0.8857], ["La", "8j", 0.1338, 0.3283, 0.382], ["La", "8j", 0.202, 0.1656, 0.1127], ["Co", "2a", 0, 0, 0], ["Co", "4g", 0, 0.3339, 0], ["Co", "4h", 0, 0.1667, 0.5], ["Rh", "2d", 0, 0.5, 0.5]], "relaxed_in": "r²SCAN+rVV10", "starting_structure": "a calculated one from the Alexandria database"}, "values": {"filled_shells": {"La 5d": {"electrons_per_atom": 2.2, "centre_eV": -1.64, "lower_mark_eV": -2.8, "upper_mark_eV": -0.3}, "La 4f": {"electrons_per_atom": 0.2, "centre_eV": -1.48, "lower_mark_eV": -2.6, "upper_mark_eV": -0.3}, "Co 3d": {"electrons_per_atom": 8.0, "centre_eV": -1.64, "lower_mark_eV": -2.2, "upper_mark_eV": -1.2}, "Rh 4d": {"electrons_per_atom": 8.3, "centre_eV": -2.92, "lower_mark_eV": -3.3, "upper_mark_eV": -2.0}}, "states_at_the_fermi_level_per_eV_per_atom": 1.0, "mean_states_per_eV_per_atom_in_ranges_from_the_fermi_level": {"−1.5 to 0 eV": 1.16, "−0.3 to 0 eV": 0.88, "0 to 0.3 eV": 1.03, "0 to 1.5 eV": 1.46}, "shares_at_the_fermi_level_percent": {"La 5d": 69, "Co 3d": 7, "La 4f": 6, "Rh 4d": 1, "the rest": 17}, "states_at_the_fermi_level_per_eV_per_atom_of_its_element": {"La 5d": 1.04, "La 4f": 0.088, "Co 3d": 0.25, "Rh 4d": 0.16}}, "ground_state": {"method": "r²SCAN+rVV10", "program": "our DFT code", "energy_above_hull_meV_per_atom": 116, "magnetic_order": "ferromagnetic"}, "notes_on_the_results": {"notes": ["Within 1.5 eV of the Fermi level the density of states, per eV and atom and averaged over about 0.1 eV, is highest (3.50) at −1.40 eV. It stays above half of that from −2.33 to −1.23 eV, which reaches beyond those 1.5 eV. Within 1.5 eV of the Fermi level it is lowest (0.35) at −0.55 eV.", "The remaining notes are on the crystal's structure and ground state.", "DFT often gives a metal weak moments that the real one lacks, so this one's may not be real."]}, "run_times": {"this_property": ["Our DFT code, r²SCAN+rVV10 single point with density of states (18 atoms, 108 k-points, 726-point k-mesh for the density of states, spin-polarised): 4.5 min on 16 vCPUs (AMD EPYC)."]}}